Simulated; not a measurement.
{"formula": "Rb5LiO2Te", "space_group": "P4/mmm", "property": "point defect", "of": {"defect": "Mg on Li's site"}, "method": {"name": "HSE06 supercell at one k-point, with the atoms held where r²SCAN+rVV10 left them after a search in PBEsol, and corrected for its size", "program": "VASP 6.6.1, with our DFT code for the band gap and the permittivities, and pydefect 0.10.1 for the correction"}, "notes": ["Charges from +1 to −1 were calculated, in a supercell of 54 atoms whose images lie 12.3 Å apart. There, at one mean-value k-point, away from Γ, VASP relaxed eight defect structures with PBEsol, and then, with r²SCAN+rVV10, the best at each charge that the defect held. A relaxation stops, often at its first step in the second functional, once it is predicted to gain under 4 meV more in the first or 8 meV in the second, and that gain is counted. One that runs out of steps may have up to 50 meV left. The size correction (after Kumagai and Oba) uses a static permittivity of 7.4 to 7.7 by axis.", "Only the nearest neighbours are listed, so longer bonds may be left out.", "The remaining notes are on the crystal's structure and ground state.", "Without spin–orbit coupling, a narrow gap in r²SCAN+rVV10 of a compound of Sb, Te, Hg or Tl can be too wide as well as too narrow."], "caution": "Some of these results are doubtful; see the notes after them.", "structure": {"cell": {"a": 5.541, "c": 9.422}, "sites": [["Rb", "1a", 0, 0, 0], ["Rb", "4i", 0, 0.5, 0.2624], ["Li", "1b", 0, 0, 0.5], ["O", "2g", 0, 0, 0.3127], ["Te", "1c", 0.5, 0.5, 0]], "relaxed_in": "r²SCAN+rVV10", "starting_structure": "a calculated one from the Alexandria database"}, "values": {"host_band_gap_eV": 1.95, "stable_charges": [1, 0], "transition_levels": [{"charges": "+1/0", "above_valence_band_eV": 1.31, "below_conduction_band_eV": 0.64}]}, "ground_state": {"method": "r²SCAN+rVV10", "program": "our DFT code", "energy_above_hull_meV_per_atom": 41, "magnetic_order": "none"}, "notes_on_the_results": {"notes": ["VASP then ran HSE06 on two of the defect's structures and on the perfect cell, with the atoms held. Those are the states that were stable in r²SCAN or might become so, and the hybrid hasn't tested any other charge. The valence-band top is the perfect cell's highest level, moved by r²SCAN's step from its k-point to the true top, and the gap of 2.0 eV is HSE06's by our DFT code. These values leave out spin–orbit coupling, which hardly changes the ground state's gap.", "As the Fermi level rises through the gap, the defect's charge goes from +1 to 0. (+1/0) lies 1.31 eV above the valence-band top and 0.64 eV below the conduction-band bottom. No negative state was found to be stable in the gap.", "Counting from the valence-band top, the study from r²SCAN+rVV10's energies, in the same gap, has (+1/0) at 1.18 eV.", "At a charge of +1, it has 2 O at 1.81 Å, where Li had 2 O at 1.77 Å. At a charge of 0, with one unpaired electron and 61% of the atoms' spin on four Rb, two O and one Mg, it has 2 O at 1.83 Å, where Li had 2 O at 1.77 Å.", "At a charge of −1 the extra electrons spread widely from each of the search's usual starting structures that settled in PBEsol, whose conduction band lies too low. So two distorted starting structures were relaxed again at a k-point where that band lies 0.52 eV higher. None gave a settled structure with those electrons localised in the gap. A DX centre isn't ruled out."], "on_the_method": {"known_error": "Twenty donors' levels were 0.13 eV from measured ones on average, but the eight deeper than 0.1 eV were 0.3 off and the worst 1.2."}}, "run_times": {"this_property": ["Our DFT code, r²SCAN single point, 2 runs (9 atoms): 4 s (36 k-points) and 12 s (128 k-points) on 4 vCPUs.", "Our DFT code, r²SCAN single point with band energies, 3 runs (9 atoms): from 4 s (36 k-points, bands at 13 k-points) to 14 s (64 k-points, bands at 4 k-points) on 4 vCPUs, summing to 32 s.", "Our DFT code, HSE06 single point with band energies (9 atoms, 75 k-points, bands at 1 k-point): 70 s on 16 vCPUs (Intel Xeon).", "Our DFT code, r²SCAN DFPT Γ-point phonons, permittivity and Born charges with their ground state (9 atoms, 72 k-points, further k-points of its own for the field's response): 58 s on 16 vCPUs (AMD EPYC).", "pydefect, finite-size charge corrections, 12 runs: 1 to 3 s each on 4 vCPUs (AMD EPYC), summing to 26 s.", "Its runs, timed or not, include those on the perfect crystal, and the semilocal search for the defect's structures."]}}